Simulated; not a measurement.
{"formula": "PbCd2UO6", "space_group": "R-3", "property": "spin–orbit splittings at the band edges", "method": {"name": "r²SCAN with spin–orbit coupling", "program": "dft", "known_error": "In our tests on 11 semiconductors with no atom heavier than tellurium, r²SCAN's split-off energies were typically 5% under the measured ones (in Carrier and Wei, arXiv:cond-mat/0403409), while its gaps are usually too narrow, and its spin splittings have had only one test against measurement (Sakano et al., arXiv:1205.3005)."}, "notes": ["The bands, and so the gap, were made self-consistent with spin–orbit coupling, with no atom moved.", "The crystal has an inversion, which with time reversal keeps every level twofold, so no band's spins are split.", "Coordinates of k are in the reciprocal axes of the conventional cell.", "The remaining notes are on the crystal's structure and ground state.", "Where empty 5f levels set the gap, that in r²SCAN can be far narrower than a hybrid functional's, and we haven't tested it against measurement.", "With spin–orbit coupling a gap in r²SCAN is usually too narrow, so it needn't be nearer the real one than the gap without."], "structure": {"cell": {"a": 5.935, "c": 15.229}, "sites": [["Pb", "3a", 0, 0, 0], ["Cd", "6c", 0, 0, 0.2857], ["U", "3b", 0, 0, 0.5], ["O", "18f", 0.0061, 0.2826, 0.4161]], "relaxed_in": "r²SCAN", "starting_structure": "a calculated one from the Alexandria database"}, "values": {"r²SCAN_gap_without_the_coupling_eV": 1.69, "r²SCAN_gap_with_the_coupling_eV": 1.53, "valence_top_at": "zone-boundary point k = (0, 0, 1.5)", "conduction_bottom_at": "zone-boundary point k = (0, 0.5, 1)", "valence_spin_splitting_meV": 0, "valence_spin_splitting_coefficient_α_eV_Å": 0, "conduction_spin_splitting_meV": 0, "conduction_spin_splitting_coefficient_α_eV_Å": 0}, "ground_state": {"method": "r²SCAN", "program": "dft", "energy_above_hull_meV_per_atom": 53, "magnetic_order": "none"}, "notes_on_the_results": {"notes": ["Without the coupling, the valence edge at the zone-boundary point k = (0, 0, 1.5) has three levels within 1.03 eV. With it, the second pair of levels there lies 838 meV lower than the first, and the third 1.31 eV lower. The closest fit to one threefold level has a split-off energy of 596 meV. That doesn't count as a value, since levels so far apart may be unrelated, and fit by chance.", "Without the coupling, the conduction edge isn't a threefold level that lies clear of the other bands, so it gets no split-off energy."]}, "run_times": {"this_property": ["r²SCAN+SOC single point with band energies (10 atoms, 4×4×4 k-mesh, with a search for the band edges over many further k-points): 10 s on 16 vCPUs (Intel Xeon)."]}}